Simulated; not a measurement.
{"formula": "Ba2CaAl2As4", "space_group": "C2/m", "property": "point defect", "of": {"defect": "Mg on Al's site"}, "method": {"name": "r²SCAN+rVV10 supercell at one k-point, searched from several starting structures in PBEsol, corrected for its size, and set against HSE06's band edges", "program": "VASP 6.6.1, with our DFT code for the band edges and the permittivity, and pydefect 0.10.1 for the correction", "known_error": "Twenty-four acceptors' levels were 0.26 eV from measured ones on average, and mostly too deep; formation energies were 0.5 eV off for Schottky and Frenkel pairs, nearly all in halides, and a like calculation of neutral oxygen vacancies was 0.8 eV off."}, "notes": ["Charges from +1 to −1 were calculated, in a supercell of 54 atoms whose images lie 11.0 Å apart. There, at one mean-value k-point, away from Γ, VASP relaxed eight defect structures with PBEsol, and then, with r²SCAN+rVV10, the best at each charge that the defect held. A relaxation stops, often at its first step in the second functional, once it is predicted to gain under 4 meV more in the first or 8 meV in the second, and that gain is counted. One that runs out of steps may have up to 50 meV left. The size correction (after Kumagai and Oba) uses a static permittivity of 15.1 to 17.9 by axis."], "caution": "Some of these results are doubtful; see the notes after them.", "structure": {"cell": {"a": 15.914, "b": 4.129, "c": 7.767, "beta": 109.65}, "sites": [["Ba", "4i", 0.1235, 0, 0.5445], ["Ca", "2a", 0, 0, 0], ["Al", "4i", 0.3296, 0, 0.0231], ["As", "4i", 0.2106, 0, 0.181], ["As", "4i", 0.475, 0, 0.2502]], "relaxed_in": "r²SCAN+rVV10", "starting_structure": "a calculated one from the Alexandria database"}, "values": {"host_band_gap_eV": 0.84, "stable_charges": [0, -1], "transition_levels": [{"charges": "0/-1", "above_valence_band_eV": 0.14, "below_conduction_band_eV": 0.7, "kind": "probably a shallow acceptor"}], "formation_energy_with_fermi_level_at_valence_band_top_eV": {"0": 0.36, "-1": 0.5}, "formation_energy_with_fermi_level_in_mid_gap_eV": 0.08, "growth_for_these_energies": {"favours_the_defect": "most", "chemical_potentials_from_elements_at_0_K_eV": {"Mg": -1.35, "Al": -1.09}, "in_equilibrium_with": ["solid Ca₃Al₂As₄ (structure by analogy)", "solid Ca₅Al₂As₆ (structure by analogy)", "solid CaMg₂As₂ from the Materials Project"]}, "unpaired_electrons": {"0": 1, "-1": 0}}, "ground_state": {"method": "r²SCAN+rVV10", "program": "our DFT code", "energy_above_hull_meV_per_atom": 5, "magnetic_order": "none"}, "notes_on_the_results": {"notes": ["Aligned by the mean electrostatic potential, HSE06's valence-band top lies 0.21 eV below r²SCAN+rVV10's, and its conduction-band bottom 0.09 eV above r²SCAN+rVV10's, whose gap is 0.53 eV with the supercell's settings. Unless it is said below, a deep level stays put while those edges move, so its depth changes by that edge's shift.", "At a charge of 0 the hole has a wide orbital made of the band's own states, so that hole's energy is counted from the valence-band top, and moves with it from r²SCAN to HSE06.", "At a charge of −1, it has 4 As at 2.52 to 2.73 Å, where Al had 4 As at 2.39 to 2.58 Å. At a charge of 0, with one unpaired electron and 53% of the atoms' spin on four As, it has 4 As at 2.54 to 2.72 Å, where Al had 4 As at 2.39 to 2.58 Å.", "These energies put the crystal 5 meV per atom above its competing phases of other formulas, which is within the functional's error, so it is taken as level with them, which narrows the chemical potentials' range or fixes them.", "With the Fermi level at the valence-band top, the formation energy is 0.44 eV at a charge of +1. By these runs that charge is never stable, and in a larger cell the defect may not keep it.", "With the Fermi level less than 0.34 eV below the conduction-band bottom its energy is below zero, so it would form until it had pushed the Fermi level back.", "The level (0/−1) is probably shallow, since nearly all of its depth is the correction for the cell's size. Only the nearest neighbours are listed, so longer bonds may be left out.", "The remaining notes are on the crystal's structure and ground state.", "At its size, the gap in r²SCAN+rVV10 is typically 20 to 40% too narrow, by our tests, and can be under half the real one."]}, "run_times": {"this_property": ["Our DFT code, r²SCAN single point, 2 runs (9 atoms): 9 s (48 k-points) and 16 s (160 k-points) on 4 vCPUs (AMD EPYC).", "Our DFT code, r²SCAN single point with band energies (9 atoms, 96 k-points, bands at 178 k-points): 15 s on 16 vCPUs (AMD EPYC).", "Our DFT code, r²SCAN single point with band energies, 2 runs (9 atoms, 96 k-points): 19 s (bands at 32 k-points) and 19 s (bands at 26 k-points) on 4 vCPUs (AMD EPYC).", "Our DFT code, HSE06 single point with band energies (9 atoms, 80 k-points, bands at 2 k-points): 2.4 min on 16 vCPUs (AMD EPYC).", "Our DFT code, r²SCAN single point with band energies (9 atoms, 80 k-points, bands at 4 k-points): 10 s on 4 vCPUs (AMD EPYC).", "Our DFT code, r²SCAN DFPT Γ-point phonons, permittivity and Born charges with their ground state (9 atoms, 160 k-points, further k-points of its own for the field's response): 95 s on 16 vCPUs (AMD EPYC).", "pydefect, finite-size charge corrections, 8 runs: 2 to 3 s each on 4 vCPUs (Intel Xeon), summing to 18 s.", "Its runs, timed or not, include those on the perfect crystal, and any on an element, but not those behind its hull of competing phases."]}}